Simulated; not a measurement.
{"formula": "Tl3Ce2PuS6", "space_group": "C2/m", "property": "magnetic ground state among collinear orders", "method": {"name": "r²SCAN+rVV10", "program": "dft", "known_error": "On compounds of Ce, Yb and the actinides in our tests, it told rightly whether a magnet has a net moment or is an antiferromagnet in 29 of 41, and gave moments to 30 of 43 that have no magnetic order."}, "notes": ["The moments are spins alone, and a site's is that within a sphere whose radius is about 0.4 of its atom's shortest bond.", "A label such as S1 counts that element's sites, in the structure's order.", "r²SCAN leaves the 4f electron of trivalent Ce at the Fermi level, which can make an insulator a metal. A partly filled 4f shell has several states in r²SCAN, and a calculation can end in one that is up to 0.1 eV per atom above the lowest.", "A partly filled 5f shell has several states in r²SCAN, and a calculation can end in one that is up to 0.1 eV per atom above the lowest, with another gap and another ranking of the magnetic orders.", "The moments on plutonium are the spins alone, without the orbital moment, which opposes the spin and is usually as large or larger. The real moments on plutonium, and their order, may be quite different, or they may vanish. With five 5f electrons plutonium's real moment is about 1 μB at most, and with six it is zero, so a larger spin here doesn't mean a larger real moment.", "r²SCAN puts the filled 5f levels of plutonium too high and the empty ones too low, so the real gap may be much wider than r²SCAN's. The ground state leaves out spin–orbit coupling, which may narrow or close its gap.", "The moment on Ce is the spin alone, without the orbital moment, which opposes the spin and is usually larger."], "caution": "Some of these results are doubtful; see the notes after them.", "structure": {"cell": {"a": 7.205, "b": 12.527, "c": 7.758, "beta": 108.14}, "sites": [["Tl", "2a", 0, 0, 0], ["Tl", "4g", 0, 0.3331, 0], ["Ce", "4h", 0, 0.1667, 0.5], ["Pu", "2d", 0, 0.5, 0.5], ["S", "4i", 0.2409, 0, 0.706], ["S", "8j", 0.2318, 0.3358, 0.7042]], "relaxed_in": "r²SCAN+rVV10", "starting_structure": "a calculated one from the Alexandria database"}, "values": {"magnetic_order": "ferromagnetic", "kind_of_order_is_decided_in_this_method": false, "net_moment_μB_per_formula_unit": 7.0, "magnetisation_T": 0.25, "site_moments_μB": {"Ce": 1.0, "Pu": 4.72, "S1": -0.04, "S2": -0.04}, "list_of_orders": [{"order": "spins opposed in all of the Pu–Pu pairs at 7.20 Å, half at 7.23 Å and 2/3 of the Ce–Ce pairs at 4.17 Å", "energy_meV_per_magnetic_atom": -41}, {"order": "spins opposed in none of the Pu–Pu pairs at 7.20 Å, all at 7.23 Å, 2/3 of the Ce–Ce pairs at 4.17 Å and all at 7.75 Å", "energy_meV_per_magnetic_atom": -41}, {"order": "spins opposed in none of the Pu–Pu pairs at 7.20 Å, all at 7.23 Å, 2/3 of the Ce–Ce pairs at 4.17 Å and none at 7.75 Å", "energy_meV_per_magnetic_atom": -41}, {"order": "Ce opposed to Pu", "energy_meV_per_magnetic_atom": -38}, {"order": "parallel spins", "energy_meV_per_magnetic_atom": 0}]}, "ground_state": {"method": "r²SCAN+rVV10", "program": "dft", "energy_above_hull_meV_per_atom": 0}, "notes_on_the_results": {"notes": ["By their coarse meshes of k-points, the list's energies can be several meV off.", "The magnetic order is undecided, since the states that were compared may fill their orbitals differently. The values are for the one that ends lowest.", "This is the lowest state found from 11 collinear starts. The list's distances and energies, per Ce or Pu atom, are from rougher runs with fewer k-points, on the structure relaxed from parallel spins. With the two compared states relaxed and with the full k-points, the best other state lies 1.1 meV per Ce or Pu atom higher. The list leaves out further states, from −40 up.", "The rougher runs and the final ones disagree by far more than their k-points explain, so they probably reached different fillings of the orbitals. So the differences from parallel spins in the list aren't couplings of the spins, and the order is in doubt.", "Its bands and formation energy have no values with spin–orbit coupling, since the further runs for that didn't find the crystal's gap again, even without the coupling.", "The sizes of their spin moments in μB with the coupling, and in brackets without it, are: Ce 0.97 (0.98), Pu 4.54 (4.73), net 6.83 (7.00) per formula unit."]}}